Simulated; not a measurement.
{"material": "amorphous Ge₂₁P₆Se₆₅S₈", "nominal_atomic_percent": {"Ge": 21.0, "P": 6.0, "S": 8.0, "Se": 65.0}, "how_its_cells_were_made": "A learned potential (a NEP) cooled 6 melts of about 100 atoms (starting temperature 1200 K) at 0.7 K/ps, under 0.3 GPa, and another, PET-MAD, annealed them. VASP, in r²SCAN+rVV10 without spin, then relaxed each glass's atoms and volume at 0 K. The melts were cooled under a load, which was chosen to bring six trial glasses near their measured densities. So fast a quench leaves more disorder than a real glass has, and the composition may really crystallise or unmix.", "cell": "Number 3 of 6. One cell's values scatter about the glass's.", "atoms_in_the_cell": {"Ge": 21, "P": 6, "S": 8, "Se": 65}, "structure": {"method": "A learned potential's quench, last relaxed in r²SCAN+rVV10 by our DFT code.", "cubic_cell_side_angstrom": 14.286, "positions_angstrom": {"Ge": [[12.35, 12.74, 5.45], [8.65, 5.96, 9.92], [3.43, 9.33, 5.51], [0.88, 7.07, 12.36], [1.02, 4.08, 2.54], [11.91, 4.32, 3.12], [9.28, 10.96, 12.41], [13.27, 12.32, 1.73], [5.9, 4.36, 8.85], [6.62, 3.8, 12.27], [3.62, 1.39, 2.18], [7.04, 10.1, 0.72], [14.27, 3.98, 11.22], [4.1, 12.42, 10.24], [6.54, 8.35, 3.76], [8.64, 3.0, 4.05], [11.56, 2.3, 10.52], [11.67, 13.25, 13.68], [12.0, 5.33, 8.65], [3.18, 7.05, 3.15], [2.32, 9.61, 11.48]], "P": [[4.63, 4.1, 1.05], [4.15, 12.46, 6.45], [13.1, 6.99, 1.07], [6.51, 2.88, 1.14], [4.91, 12.8, 0.89], [9.03, 13.87, 4.82]], "S": [[11.06, 12.43, 1.41], [3.43, 2.52, 0.25], [14.06, 3.23, 0.89], [12.01, 6.28, 6.58], [10.41, 4.19, 4.76], [7.0, 2.0, 13.63], [11.18, 3.24, 8.51], [1.54, 4.93, 12.47]], "Se": [[0.89, 1.78, 11.19], [13.27, 0.61, 10.42], [7.06, 7.73, 9.72], [7.31, 6.94, 5.52], [5.3, 13.73, 11.79], [12.11, 3.9, 12.16], [8.08, 12.08, 14.15], [9.12, 11.47, 8.64], [12.27, 8.97, 1.81], [2.59, 10.93, 7.07], [13.92, 5.0, 4.21], [4.46, 10.11, 10.65], [4.69, 10.53, 0.95], [6.01, 1.26, 2.58], [1.02, 2.43, 7.51], [1.07, 0.13, 7.02], [2.42, 2.6, 3.83], [5.79, 2.59, 10.44], [2.13, 5.85, 1.39], [7.01, 13.33, 4.98], [3.09, 13.35, 2.23], [14.16, 12.69, 3.9], [8.3, 9.49, 2.65], [12.9, 7.32, 13.06], [12.46, 2.24, 2.07], [13.06, 11.6, 7.48], [3.66, 13.58, 13.46], [10.83, 6.92, 9.98], [2.01, 9.04, 3.61], [5.29, 7.29, 2.05], [12.06, 0.75, 6.06], [7.02, 2.89, 5.6], [11.53, 11.62, 11.98], [4.42, 3.46, 7.26], [0.02, 5.18, 9.17], [10.17, 0.8, 13.36], [5.48, 10.24, 4.75], [9.81, 0.61, 6.68], [9.7, 0.92, 11.08], [11.8, 9.68, 7.81], [5.3, 6.28, 10.21], [8.11, 4.56, 8.05], [2.94, 14.15, 5.61], [8.93, 8.47, 6.23], [3.49, 5.71, 5.09], [13.89, 13.86, 0.01], [9.54, 0.93, 3.05], [9.41, 8.65, 12.95], [14.08, 10.25, 0.91], [2.5, 8.35, 13.5], [1.04, 11.54, 11.98], [5.1, 5.23, 13.45], [7.73, 10.4, 7.1], [13.33, 7.97, 6.97], [8.11, 4.19, 1.95], [3.37, 7.36, 6.8], [1.12, 8.01, 10.19], [10.26, 11.95, 4.67], [7.85, 11.59, 10.62], [7.11, 8.45, 13.31], [2.81, 2.65, 8.97], [11.13, 5.93, 1.5], [8.68, 4.92, 12.09], [5.2, 13.24, 8.32], [1.75, 12.8, 10.11]]}}, "density": {"method": "The volume that VASP's r²SCAN+rVV10 gave after the learned potential's quench.", "known_error": "It was about 4% under the measured density in 32 chalcogenide glasses and films.", "g_per_cm3": 4.04}, "thermal_conductivity": {"method": "Calculated by the harmonic theory of Allen and Feldman, in r²SCAN+rVV10 without spin, by our plane-wave PAW DFT code. That relaxed the cell's atoms again at its volume, to 0.003 eV/Å, and found its force constants by perturbation theory, at 300 eV and Γ. They were interpolated to 4×4×4 wavevectors, with the long-ranged forces of the Born charges. A mode's diffusivity sums its couplings to the others by the heat flux, and we gave that sum's delta function a Gaussian's standard deviation of 0.43 meV, which is four spacings of the lower half of the modes. The modes have Bose–Einstein statistics, and the structure is frozen at every temperature. Anharmonicity, the long free paths of sound waves, any electrons' heat and a film's interfaces are left out.", "known_error": "It usually reads low, and it failed its check on changes. For about 35 chalcogenide glasses and films at room temperature, it gave a median of about 0.75 of the measured value, and 0.6 to 1.15 for eight in ten. Most bulk selenides read about 0.7, as did Ge₂Sb₂Te₅, the best-measured film, while one laboratory's films and two Te-rich glasses mostly read high. It followed the changes among bulk Ge–Ga–Se glasses, but among like tellurides it did worse than assuming none. Other temperatures are unchecked, and many such glasses soften or crystallise below 600 K.", "at_300_k_w_per_m_k": 0.136, "along_x_y_and_z_at_300_k_w_per_m_k": [0.123, 0.143, 0.142], "by_temperature_w_per_m_k": {"100 K": 0.121, "150 K": 0.129, "200 K": 0.133, "250 K": 0.135, "300 K": 0.136, "400 K": 0.137, "500 K": 0.138, "600 K": 0.138}}, "dielectric_response": {"method": "Perturbation theory in r²SCAN+rVV10 by our DFT code, on one shifted k-point, with the ions' part from the harmonic modes at Γ. One soft mode can dominate that part in a cell.", "known_error": "These weren't checked against measurements, and defect levels in a quenched cell's gap can inflate them. In 99 chalcogenide cells the electronic constant was a median 6% above that of a method in VASP, and the static one 9%.", "electronic_dielectric_constant": 6.6, "static_dielectric_constant": 8.5, "mean_born_charges_e": {"Ge": 2.45, "P": 1.59, "S": -1.37, "Se": -0.77}}, "run_times": ["r²SCAN+rVV10 relaxation, perturbation theory with a field and Allen–Feldman sums in our DFT code (100 atoms): 958 s on 16 vCPUs (AMD EPYC)."]}